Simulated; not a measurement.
{"formula": "CaSc2Se4", "space_group": "Cmcm", "property": "relaxed structure and formation energy", "method": {"name": "r²SCAN", "program": "dft", "known_error": "On compounds other than oxides and halides in our tests, it missed measured formation enthalpies by 0.06 eV per atom and volumes by 1.6% on average. Its competing phases and elements may have used any of our builds. Put on one zero, their energies agreed within 0.13 meV per atom in nine of ten, but about one magnetic run in fifty ended in another state."}, "notes": ["A learned potential took the relaxation's first steps, and DFT finished it. No distortion of lower symmetry was looked for, except any that an order of spins or orbitals brings, so the crystal may be unstable against one.", "The hull is built from a list of measured and predicted phases of these elements, in the same method. Most of those were relaxed by a learned potential and then loosely by DFT, which in a few left the potential's cell as it was.", "In our tests the cohesive energies of 22 transition metals missed by 0.4 eV per atom on average, and a compound carries its elements' errors in proportion.", "A label such as Se1 counts that element's sites, in the structure's order.", "The formation energy is relative to fcc Ca, hcp Sc (ferromagnetic in r²SCAN, unlike the real metal; the moments lower that metal by about 40 meV per Sc atom) and trigonal Se."], "caution": "Some of these results are doubtful; see the notes after them.", "values": {"formation_energy_eV_per_atom": -2.045, "energy_above_hull_meV_per_atom": 26, "cohesive_energy_eV_per_atom": 4.94, "band_gap_eV": 0.84, "gap_is_direct": false, "least_direct_gap_eV": 1.33, "density_g_per_cm3": 4.44, "volume_Å3_per_atom": 23.81, "magnetic_order": "none", "dimensions_of_bonding": 3, "is_polar": false, "nearest_neighbours_Å": {"Sc–Se": 2.64, "Ca–Se": 2.88}, "neighbours": {"Ca": "8 Se (2 at 2.88, 4 at 3.05 and 2 at 3.64 Å) [1 more Se at 4.27 Å]", "Sc": "6 Se at 2.64 to 2.76 Å [ScSe₆ octahedron, angles 85 to 94°]", "Se1": "4 Sc at 2.76 Å and 2 Ca at 3.64 Å", "Se2": "2 Sc at 2.64 Å and 2 Ca at 2.88 Å", "Se3": "3 Sc (2 at 2.69 and 1 at 2.73 Å) and 2 Ca at 3.05 Å"}, "shortest_distances_of_other_pairs_Å": {"Ca–Ca": 3.9, "Sc–Sc": 3.9}, "lowest_mixture_of_other_formulas": [{"formula": "Sc2Se3", "space_group": "Fddd", "share_of_atoms": 0.714, "formation_energy_eV_per_atom": -1.97, "structure_is_from": "the Materials Project"}, {"formula": "CaSe", "space_group": "Fm-3m", "share_of_atoms": 0.286, "formation_energy_eV_per_atom": -2.324, "structure_is_from": "the Materials Project"}], "energy_above_that_mixture_meV_per_atom": 26}, "structure": {"cell": {"a": 3.895, "b": 12.786, "c": 13.386}, "sites": [["Ca", "4c", 0, 0.1127, 0.25], ["Sc", "8f", 0, 0.3657, 0.0688], ["Se", "4a", 0, 0, 0], ["Se", "4c", 0, 0.4468, 0.25], ["Se", "8f", 0, 0.2714, 0.6144]], "relaxed_in": "r²SCAN", "before_relaxation": {"source": "a calculated one from the Alexandria database", "space_group": "Cmcm", "cell": {"a": 3.908, "b": 12.815, "c": 13.455}, "sites": [["Ca", "4c", 0, 0.1121, 0.25], ["Sc", "8f", 0, 0.3656, 0.0686], ["Se", "4a", 0, 0, 0], ["Se", "4c", 0, 0.4459, 0.25], ["Se", "8f", 0, 0.2715, 0.6146]]}}, "notes_on_the_results": {"notes": ["Through its 8 Se, Ca shares faces with 2 Ca, edges with 10 Sc, and corners with 2 Ca and 4 Sc. Through its 6 Se, Sc shares edges with 5 Ca and 5 Sc, and corners with 2 Ca and 3 Sc (Sc–Se–Sc 134 to 180°).", "Another structure of this formula, one built by analogy with a form of CaSc₂S₄, in space group Pnma, lies 12 meV per atom below the crystal. That structure has a formation energy of −2.057 eV per atom and 23.8 Å³ per atom, and is listed with 28 atoms in its primitive cell. On its own mesh of k-points, that structure's gap is 1.3 eV in r²SCAN.", "No moments survive from a start with parallel spins.", "The band gap is indirect, from Γ to the zone-boundary point k = (0, 1, 0). The least direct gap lies at a point near k = (0, 0.56, 0). Here k is in the reciprocal axes of the conventional cell.", "At its size, the gap in r²SCAN is typically 20 to 40% too narrow, by our tests, and can be under half the real one."]}, "run_times": {"relaxation_and_ground_state": ["The learned potential PET-MAD, first guess at the structure, which DFT may not use (14 atoms): 12 s on 4 vCPUs (Intel Xeon).", "r²SCAN single point, 3 runs (14 atoms): from 23 s (40 k-points, spin-polarised) to 29 s (180 k-points) on 4 vCPUs (AMD EPYC), summing to 81 s.", "r²SCAN relaxation (14 atoms, 80 k-points, 5 steps): 11 s on 16 vCPUs (AMD EPYC).", "r²SCAN single point with band energies (14 atoms, 80 k-points, bands at 90 k-points): 17 s on 16 vCPUs (AMD EPYC).", "r²SCAN single point with band energies (14 atoms, 80 k-points, bands at 16 k-points): 24 s on 4 vCPUs (AMD EPYC).", "Together these used 15 vCPU-minutes."]}}